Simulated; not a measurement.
{"series": "Wet etching by Br₂, as an oxidant, with 3 further water molecules: M(OH)₂(H₂O)–NH₂", "what_changes": "the element M", "about": "These values are gathered from the members' own records, and the series may have further members that aren't given here. A pair of members is compared in the methods that have both. The methods disagree on it if two put it in opposite orders, each by more than any stated margin, and it's otherwise too close to tell if one is within that margin. Signs are counted likewise. A percentage is null where the mean size is within the margin. Agreement between methods doesn't show that they're right.", "quantities": [{"quantity": "the free-energy barrier at 25 °C, in kJ/mol, as the largest rise from the separate reactants, their complex or an intermediate", "methods_and_checks": ["Each cluster is a free molecule, whose name gives the bond that breaks after a dash, or as atoms 1 and 2 of its SMILES, and one step's rate isn't a film's etch rate. The functionals' values are def2-TZVPD single points by PySCF 2.15.1, in SMD water unless another continuum is named, on B3LYP-D4's structures, which a learned potential proposed, and with B3LYP-D4's vibrations. Any CCSD(T) is Psi4 1.11's DLPNO, with MP2's correction to the basis limit and ωB97M-V's solvation. The separate reactants are the cluster alone, and the etchant with its waters, each at 1 mol/L but for water, which is pure. Every method's barrier is along the path whose top is the lowest found by ωB97M-V, though it may start from a minimum beside that path, and every method's highest free energy is on that same path, which needn't be the lowest by the other methods. These calculations missed their check against measurements. ωB97M-V's barriers are 13 kJ/mol (17%) off on average for molecules in water, and order 49 of 53 clearly different pairs rightly, but its differences are about as far off as the measured ones are large. Against films' etch rates it's 27 kJ/mol (30%) off for Si, Ge and their compounds, and 44 (54%) too low for metals' oxides. It orders only 24 of 35 clear pairs of films rightly, and wrongly makes nitride faster than silica in dilute HF, and Ge slower than Si in H₂O₂.", "A metal starts with at most four neighbours here, fewer than it has in many solids, and so may react far more easily than its film. Its levels include its uptake of water, which is taken to be fast, so they aren't like for like with a nonmetal's. It can take up only the case's own few waters, which it shares with any second metal, so it may still have too few.", "The products' complex is the lowest oxidised form that was found, which may lie further steps beyond the last saddle."], "members": [{"member": "Al(OH)₂(H₂O)–NH₂", "note": "Oxidation in several steps. The cluster's form has NH₃(Al) and OH(Al) in place of the named form's NH₂(Al) and OH₂(Al), since none was found that is clearly lower by ωB97M-V. Its record lists a doubt.", "ωB97M-V": 99.3, "PBE0-D3(BJ)": 91.7, "r²SCAN-D4": 93.7, "LC-ωPBE-D3(BJ)": 99.1, "ωB97M-V in C-PCM": 91.3}, {"member": "In(OH)₂(H₂O)–NH₂", "note": "Oxidation in several steps. The cluster's form has NH₃(In) and OH(In) in place of the named form's NH₂(In) and OH₂(In), since none was found that is clearly lower by ωB97M-V. Its record lists a doubt.", "ωB97M-V": 65.7, "PBE0-D3(BJ)": 67.0, "r²SCAN-D4": 63.7, "LC-ωPBE-D3(BJ)": 69.8, "ωB97M-V in C-PCM": 51.5}], "agreement": {"margin": 4.0, "all methods": {"on_each_member's_sign": {"agree": 2, "disagree": 0}, "on_each_pair's_order": {"agree": 1, "disagree": 0}}, "PBE0-D3(BJ) against ωB97M-V": {"on_each_member's_sign": {"agree": 2, "disagree": 0}, "on_each_pair's_order": {"agree": 1, "disagree": 0}, "mean_difference": -3.15, "mean_absolute_difference_as_percent_of_the_mean_size": 5.4, "mean_absolute_difference_in_changes_between_members_as_percent_of_their_mean_size": 26.5}, "r²SCAN-D4 against ωB97M-V": {"on_each_member's_sign": {"agree": 2, "disagree": 0}, "on_each_pair's_order": {"agree": 1, "disagree": 0}, "mean_difference": -3.8, "mean_absolute_difference_as_percent_of_the_mean_size": 4.6, "mean_absolute_difference_in_changes_between_members_as_percent_of_their_mean_size": 10.7}, "LC-ωPBE-D3(BJ) against ωB97M-V": {"on_each_member's_sign": {"agree": 2, "disagree": 0}, "on_each_pair's_order": {"agree": 1, "disagree": 0}, "mean_difference": 1.95, "mean_absolute_difference_as_percent_of_the_mean_size": 2.6, "mean_absolute_difference_in_changes_between_members_as_percent_of_their_mean_size": 12.8}, "ωB97M-V in C-PCM against ωB97M-V": {"on_each_member's_sign": {"agree": 2, "disagree": 0}, "on_each_pair's_order": {"agree": 1, "disagree": 0}, "mean_difference": -11.1, "mean_absolute_difference_as_percent_of_the_mean_size": 13.5, "mean_absolute_difference_in_changes_between_members_as_percent_of_their_mean_size": 18.5}}}, {"quantity": "the path's highest free energy above the separate reactants at 25 °C, in kJ/mol", "methods_and_checks": ["Each cluster is a free molecule, whose name gives the bond that breaks after a dash, or as atoms 1 and 2 of its SMILES, and one step's rate isn't a film's etch rate. The functionals' values are def2-TZVPD single points by PySCF 2.15.1, in SMD water unless another continuum is named, on B3LYP-D4's structures, which a learned potential proposed, and with B3LYP-D4's vibrations. Any CCSD(T) is Psi4 1.11's DLPNO, with MP2's correction to the basis limit and ωB97M-V's solvation. The separate reactants are the cluster alone, and the etchant with its waters, each at 1 mol/L but for water, which is pure. Every method's barrier is along the path whose top is the lowest found by ωB97M-V, though it may start from a minimum beside that path, and every method's highest free energy is on that same path, which needn't be the lowest by the other methods. These calculations missed their check against measurements. ωB97M-V's barriers are 13 kJ/mol (17%) off on average for molecules in water, and order 49 of 53 clearly different pairs rightly, but its differences are about as far off as the measured ones are large. Against films' etch rates it's 27 kJ/mol (30%) off for Si, Ge and their compounds, and 44 (54%) too low for metals' oxides. It orders only 24 of 35 clear pairs of films rightly, and wrongly makes nitride faster than silica in dilute HF, and Ge slower than Si in H₂O₂.", "A metal starts with at most four neighbours here, fewer than it has in many solids, and so may react far more easily than its film. Its levels include its uptake of water, which is taken to be fast, so they aren't like for like with a nonmetal's. It can take up only the case's own few waters, which it shares with any second metal, so it may still have too few.", "The products' complex is the lowest oxidised form that was found, which may lie further steps beyond the last saddle."], "members": [{"member": "Al(OH)₂(H₂O)–NH₂", "ωB97M-V": 99.3, "PBE0-D3(BJ)": 91.7, "r²SCAN-D4": 93.7, "LC-ωPBE-D3(BJ)": 99.1, "ωB97M-V in C-PCM": 91.3}, {"member": "In(OH)₂(H₂O)–NH₂", "ωB97M-V": 65.7, "PBE0-D3(BJ)": 67.0, "r²SCAN-D4": 63.7, "LC-ωPBE-D3(BJ)": 69.8, "ωB97M-V in C-PCM": 51.5}], "agreement": {"margin": 4.0, "all methods": {"on_each_member's_sign": {"agree": 2, "disagree": 0}, "on_each_pair's_order": {"agree": 1, "disagree": 0}}, "PBE0-D3(BJ) against ωB97M-V": {"on_each_member's_sign": {"agree": 2, "disagree": 0}, "on_each_pair's_order": {"agree": 1, "disagree": 0}, "mean_difference": -3.15, "mean_absolute_difference_as_percent_of_the_mean_size": 5.4, "mean_absolute_difference_in_changes_between_members_as_percent_of_their_mean_size": 26.5}, "r²SCAN-D4 against ωB97M-V": {"on_each_member's_sign": {"agree": 2, "disagree": 0}, "on_each_pair's_order": {"agree": 1, "disagree": 0}, "mean_difference": -3.8, "mean_absolute_difference_as_percent_of_the_mean_size": 4.6, "mean_absolute_difference_in_changes_between_members_as_percent_of_their_mean_size": 10.7}, "LC-ωPBE-D3(BJ) against ωB97M-V": {"on_each_member's_sign": {"agree": 2, "disagree": 0}, "on_each_pair's_order": {"agree": 1, "disagree": 0}, "mean_difference": 1.95, "mean_absolute_difference_as_percent_of_the_mean_size": 2.6, "mean_absolute_difference_in_changes_between_members_as_percent_of_their_mean_size": 12.8}, "ωB97M-V in C-PCM against ωB97M-V": {"on_each_member's_sign": {"agree": 2, "disagree": 0}, "on_each_pair's_order": {"agree": 1, "disagree": 0}, "mean_difference": -11.1, "mean_absolute_difference_as_percent_of_the_mean_size": 13.5, "mean_absolute_difference_in_changes_between_members_as_percent_of_their_mean_size": 18.5}}}, {"quantity": "the free energy of the whole reaction with the neutral reagent, between separate molecules with no explicit water at 25 °C, in kJ/mol", "methods_and_checks": ["Each cluster is a free molecule, whose name gives the bond that breaks after a dash, or as atoms 1 and 2 of its SMILES, and one step's rate isn't a film's etch rate. The functionals' values are def2-TZVPD single points by PySCF 2.15.1, in SMD water unless another continuum is named, on B3LYP-D4's structures, which a learned potential proposed, and with B3LYP-D4's vibrations. Any CCSD(T) is Psi4 1.11's DLPNO, with MP2's correction to the basis limit and ωB97M-V's solvation. The separate reactants are the cluster alone, and the etchant with its waters, each at 1 mol/L but for water, which is pure.", "Against eight measured equilibria, ωB97M-V's net reactions are 28 kJ/mol (109%) too favourable for the four in which HF replaces a borate's OH, and 6 (47%) off on average for the rest."], "members": [{"member": "Al(OH)₂(H₂O)–NH₂", "note": "The form of [NH2][Al]([OH])([OH])<-[OH2] that is used has NH₃(Al) and OH(Al) in place of the named form's NH₂(Al) and OH₂(Al), since none was found that is clearly lower by ωB97M-V.", "ωB97M-V": 34.6, "PBE0-D3(BJ)": 35.2, "r²SCAN-D4": 34.9, "LC-ωPBE-D3(BJ)": 35.7, "CCSD(T)": 38.4, "ωB97M-V in C-PCM": 37.9}, {"member": "In(OH)₂(H₂O)–NH₂", "note": "The form of [NH2][In]([OH])([OH])<-[OH2] that is used has NH₃(In) and OH(In) in place of the named form's NH₂(In) and OH₂(In), since none was found that is clearly lower by ωB97M-V.", "ωB97M-V": -22.7, "PBE0-D3(BJ)": -23.7, "r²SCAN-D4": -24.8, "LC-ωPBE-D3(BJ)": -17.7, "CCSD(T)": -18.3, "ωB97M-V in C-PCM": -21.8}], "agreement": {"margin": 4.0, "all methods": {"on_each_member's_sign": {"agree": 2, "disagree": 0}, "on_each_pair's_order": {"agree": 1, "disagree": 0}}, "PBE0-D3(BJ) against ωB97M-V": {"on_each_member's_sign": {"agree": 2, "disagree": 0}, "on_each_pair's_order": {"agree": 1, "disagree": 0}, "mean_difference": -0.2, "mean_absolute_difference_as_percent_of_the_mean_size": 2.8, "mean_absolute_difference_in_changes_between_members_as_percent_of_their_mean_size": 2.8}, "r²SCAN-D4 against ωB97M-V": {"on_each_member's_sign": {"agree": 2, "disagree": 0}, "on_each_pair's_order": {"agree": 1, "disagree": 0}, "mean_difference": -0.9, "mean_absolute_difference_as_percent_of_the_mean_size": 4.2, "mean_absolute_difference_in_changes_between_members_as_percent_of_their_mean_size": 4.2}, "LC-ωPBE-D3(BJ) against ωB97M-V": {"on_each_member's_sign": {"agree": 2, "disagree": 0}, "on_each_pair's_order": {"agree": 1, "disagree": 0}, "mean_difference": 3.05, "mean_absolute_difference_as_percent_of_the_mean_size": 10.6, "mean_absolute_difference_in_changes_between_members_as_percent_of_their_mean_size": 6.8}, "CCSD(T) against ωB97M-V": {"on_each_member's_sign": {"agree": 2, "disagree": 0}, "on_each_pair's_order": {"agree": 1, "disagree": 0}, "mean_difference": 4.1, "mean_absolute_difference_as_percent_of_the_mean_size": 14.3, "mean_absolute_difference_in_changes_between_members_as_percent_of_their_mean_size": 1.0}, "ωB97M-V in C-PCM against ωB97M-V": {"on_each_member's_sign": {"agree": 2, "disagree": 0}, "on_each_pair's_order": {"agree": 1, "disagree": 0}, "mean_difference": 2.1, "mean_absolute_difference_as_percent_of_the_mean_size": 7.3, "mean_absolute_difference_in_changes_between_members_as_percent_of_their_mean_size": 4.2}}}]}